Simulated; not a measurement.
{"formula": "Ti5Co", "space_group": "P6_3/mmc", "property": "Bader charges", "method": {"name": "r²SCAN, with Bader's analysis of an all-electron density by linearised augmented plane waves (LAPW), on the structure that was relaxed by PAW", "program": "The DFT code, after a first analysis in the DFT code", "known_error": "LAPW is used since a first analysis by PAW showed a very flat density between the atoms. There a small change of the density can create, remove or multiply the electrons outside the atoms, and the DFT code warns that even a small error or strain can change an atom's charge by over 1 e. We give no figure for LAPW's own error, and these values are for one functional, one volume and one k-mesh, and for its default basis. A larger basis can still change or remove a faint maximum."}, "notes": ["Sites are numbered by element in the order of the structure's list, and are given only where an element's atoms differ by 0.05 e or more.", "A Bader charge is not an oxidation state: in a salt it's usually smaller, and in an alloy it also counts how the atoms share the space.", "Our own script averages the atoms' charges, and gives any maximum of the density on a bond between two like atoms of a non-metal or metalloid to those atoms.", "Electrons between the atoms, as in an electride, count as an atom's unless the density has a maximum there.", "The remaining notes are on the crystal's structure and ground state.", "r²SCAN puts the magnetic metals Cr, Fe and Co too low in energy beside many of their compounds, so one that has been made can seem unstable, most of all where that element is among its competing phases."], "caution": "The crystal's structure or ground state is in some doubt; see the notes after the results.", "values": {"mean_charges_e": {"Ti": 0.46, "Co": -2.18}, "charges_of_unlike_sites_e": {"Ti1": 0.4, "Ti2": 0.5}, "mean_basin_volumes_Å3": {"Ti": 14.6, "Co": 21.9}, "electrons_outside_the_atoms_per_formula_unit": 0.11}, "structure": {"cell": {"a": 5.502, "c": 7.293}, "sites": [["Ti", "4f", "1/3", "2/3", 0.0706], ["Ti", "6h", 0.8313, 0.6626, 0.25], ["Co", "2a", 0, 0, 0]], "relaxed_in": "r²SCAN", "starting_structure": "a calculated one from the Open Quantum Materials Database"}, "ground_state": {"method": "r²SCAN", "program": "dft", "energy_above_hull_meV_per_atom": 100, "magnetic_order": "ferromagnetic"}, "notes_on_the_results": {"notes": ["The density has maxima away from the nuclei, whose 0.11 electrons per formula unit belong to no atom.", "Those maxima are faint: on the way to a nearby nucleus the density falls by at most 0.11%. The charges of a formula unit's atoms add up to the electrons outside the atoms, and so depend on them too.", "No other run in this record confirms LAPW's figures.", "The LAPW run was spin-polarised, and its cell of 12 atoms ended with an absolute magnetisation of 2.61 μB, for the first analysis's 2.22.", "The remaining notes are on the crystal's structure and ground state.", "Another structure of this formula, one from OQMD in space group Cmcm, lies 7 meV per atom below the crystal.", "DFT often gives a metal weak moments that the real one lacks, so this one's may not be real."]}, "run_times": {"this_property": ["r²SCAN single point with Bader charges (12 atoms, 567 k-points, spin-polarised): 55 s on 16 vCPUs (Intel Xeon).", "r²SCAN all-electron LAPW single point with Bader charges (12 atoms, 567 k-points, spin-polarised): 8.9 min on 4 vCPUs (Intel Xeon).", "Together these used 50 vCPU-minutes."]}}